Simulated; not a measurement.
{"formula": "Ba4TeSe3", "space_group": "Pmmm", "property": "Seebeck coefficient against doping and temperature", "of": {"carriers": "holes"}, "method": {"name": "Boltzmann equation at a constant relaxation time, on HSE06's bands with spin–orbit coupling, as our own script fitted them to its levels and r²SCAN's", "program": "The DFT code and BoltzTraP2 26.3.1", "known_error": "In our only tests with gaps over 1 eV in r²SCAN, on three oxides and TiCoSb, whose gaps reach 2.2 eV, it fell short of all 14 measured coefficients, typically by a third. Our checks add no k-points between the lines that a note describes, so a value can occasionally be off by several times what they show, above all where many bands cross near an edge, as in a supercell."}, "notes": ["Each mass is that of one parabolic band with as many holes and the same conductivity or Seebeck coefficient.", "The values without an axis are for grains of all orientations side by side.", "While one sign of carrier conducts, the coefficient depends on how the relaxation time changes with energy, and not on its length. The second set of values has scattering in proportion to the density of states, which in doped crystals missed measurements by more, nearly always falling short, and sometimes had the wrong sign.", "Doping only moves the Fermi level in the static crystal's bands, which is crude at 10²¹ per cm³. Phonon drag and polarons are left out, and whether the crystal can be so doped or so heated isn't calculated.", "The remaining notes are on the crystal's structure and ground state.", "The gap in r²SCAN+rVV10 is typically 20 to 30% too narrow, by our tests.", "With spin–orbit coupling a gap in r²SCAN+rVV10 is usually too narrow, so it needn't be nearer the real one than the gap without."], "structure": {"cell": {"a": 4.738, "b": 6.729, "c": 9.503}, "sites": [["Ba", "1a", 0, 0, 0], ["Ba", "1c", 0, 0, 0.5], ["Ba", "2t", 0.5, 0.5, 0.2625], ["Te", "1e", 0, 0.5, 0], ["Se", "1g", 0, 0.5, 0.5], ["Se", "2s", 0.5, 0, 0.253]], "relaxed_in": "r²SCAN+rVV10", "starting_structure": "a calculated one from the Open Quantum Materials Database"}, "values": {"net_doping_per_cm3": [1e+18, 1e+19, 1e+20, 1e+21], "seebeck_coefficient_microvolt_per_K": {"300 K": [473, 285, 143, 51], "600 K": [616, 420, 238, 93], "900 K": [686, 489, 296, 128]}, "seebeck_coefficient_with_scattering_by_density_of_states_microvolt_per_K": {"300 K": [370, 184, 60, 19], "600 K": [500, 305, 134, 40], "900 K": [579, 382, 197, 62]}, "seebeck_coefficient_by_axis_microvolt_per_K": {"a": {"300 K": [454, 266, 127, 43], "600 K": [594, 398, 219, 85], "900 K": [670, 472, 282, 123]}, "b": {"300 K": [498, 312, 167, 61], "600 K": [650, 453, 266, 104], "900 K": [710, 512, 318, 136]}, "c": {"300 K": [477, 288, 137, 40], "600 K": [603, 406, 222, 79], "900 K": [669, 472, 279, 116]}}, "conductivity_over_relaxation_time_1e18_per_ohm_m_s": {"300 K": [0.042, 0.41, 3.7, 28], "600 K": [0.035, 0.35, 3.3, 26], "900 K": [0.03, 0.29, 2.9, 24]}, "conductivity_over_relaxation_time_by_axis_1e18_per_ohm_m_s": {"a": {"300 K": [0.055, 0.53, 4.2, 26], "600 K": [0.038, 0.38, 3.4, 23], "900 K": [0.03, 0.3, 2.8, 21]}, "b": {"300 K": [0.035, 0.35, 3.7, 41], "600 K": [0.038, 0.38, 3.9, 38], "900 K": [0.037, 0.37, 3.7, 34]}, "c": {"300 K": [0.035, 0.34, 3.2, 19], "600 K": [0.028, 0.28, 2.6, 17], "900 K": [0.022, 0.22, 2.1, 15]}}, "fermi_level_below_the_valence_band_top_eV": {"300 K": [-0.07, 0.0, 0.08, 0.25], "600 K": [-0.21, -0.09, 0.04, 0.23], "900 K": [-0.4, -0.22, -0.03, 0.21]}, "conductivity_mass_in_electron_masses": {"300 K": [0.67, 0.69, 0.76, 0.99], "600 K": [0.81, 0.82, 0.85, 1.1], "900 K": [0.95, 0.96, 0.98, 1.2]}, "seebeck_mass_in_electron_masses": {"300 K": [0.85, 0.91, 1.2, 1.7], "600 K": [1.3, 1.3, 1.4, 1.7], "900 K": [1.5, 1.5, 1.5, 1.6]}, "highest_power_factor_over_relaxation_time_1e10_W_per_m_K2_s": {"300 K": 9.7, "600 K": 26, "900 K": 40}, "doping_at_that_power_factor_per_cm3": {"300 K": 4e+20, "600 K": 5e+20, "900 K": 6e+20}, "seebeck_coefficient_at_that_power_factor_microvolt_per_K": {"300 K": 84, "600 K": 135, "900 K": 158}, "with_a_coefficient_of_at_least_100_microvolt_per_K": {"highest_power_factor_over_relaxation_time_1e10_W_per_m_K2_s": {"300 K": 9.4}, "doping_at_that_power_factor_per_cm3": {"300 K": 3e+20}, "seebeck_coefficient_at_that_power_factor_microvolt_per_K": {"300 K": 100}}, "gap_of_these_bands_eV": 2.35}, "ground_state": {"method": "r²SCAN+rVV10", "program": "dft", "energy_above_hull_meV_per_atom": 19, "magnetic_order": "none"}, "notes_on_the_results": {"notes": ["The bands are r²SCAN's, corrected by a fit to HSE06's own levels at 38 k-points. Near the edges the fit misses a point that is left out of it by about 2 meV, on average.", "The bands have a gap of 2.35 eV, against a gap of 1.97 eV in r²SCAN with spin–orbit coupling.", "Within 0.3 eV of their top, the valence bands have maxima at Γ (one valley), at Γ (one valley, 0.07 eV lower) and at the zone-boundary point k = (0.5, 0, 0) (one valley, 0.24 eV lower). Here k is in the reciprocal axes of the conventional cell. Valleys with a barrier of under 15 meV between them count as one. Where two bands cross, the interpolation can make the crossing look like a valley.", "The sums count the calculated bands' states within 1.2 eV of the band edges, with BoltzTraP2's limit on the Fermi function's argument (fd._FD_XMAX) set to 60. For the second set, our script finds the mean squared velocity at each energy in bins of 0.005 meV, on up to eight randomly shifted k-meshes.", "BoltzTraP2 interpolated the bands from 917 k-points that symmetry leaves distinct, and misses further points near the edges by about 2 meV. The crystal's lattice planes lie up to 9.5 Å apart, so each k-point near a band edge was put on a line of 16 across the zone, at right angles to those planes. As a check, the sums were repeated with lines of half as many, and with a Fourier series that is smoother from one line to the next, each time with other random shifts. That changes the given tables of Seebeck coefficients and conductivities by 1% or less, with a coefficient's size taken as at least 86 μV/K and at most 500.", "The highest power factor is sought among the dopings of 10¹⁷ to 10²¹ per cm³ that give the coefficient the carriers' own sign, and leave the Fermi level within 0.5 eV of the gap. At 300 K its coefficient is under 100 μV/K in size, so the carriers' own conduction of heat would leave a poor thermoelectric."]}, "run_times": {"this_property": ["r²SCAN single point, 2 runs (8 atoms): 9 s (36 k-points) and 24 s (120 k-points) on 4 vCPUs (AMD EPYC).", "r²SCAN single point with band energies, 2 runs (8 atoms, 36 k-points): 11 s (bands at 18 k-points) and 29 s (bands at 72 k-points) on 4 vCPUs (AMD EPYC).", "r²SCAN+SOC single point with band energies, 4 runs (8 atoms, 36 k-points): from 13 s (bands at 8 k-points) to 44 s (bands at 122 k-points) on 16 vCPUs, summing to 2.0 min.", "Gaussian-process model of a hybrid's correction to the bands, 3 runs: 2 to 3 s each on 4 vCPUs (Intel Xeon), summing to 7 s.", "HSE06+SOC single point with band energies, 2 runs (8 atoms, 18 k-points, light settings): 58 s (bands at 12 k-points) and 68 s (bands at 18 k-points) on 16 vCPUs (AMD EPYC).", "r²SCAN+SOC single point with band energies, 5 runs (8 atoms, 36 k-points): from 96 s (bands at 137 k-points) to 2.0 min (bands at 138 k-points) on 16 vCPUs (Intel Xeon), summing to 8.9 min.", "BoltzTraP2, band interpolation and Boltzmann transport, 3 runs (8 atoms, 12 bands): from 11 s (479 irreducible k-points) to 17 s (917 irreducible k-points) on 4 vCPUs (AMD EPYC), summing to 41 s.", "BoltzTraP2, band interpolation and search for valleys (8 atoms, 12 bands, 236 irreducible k-points): 3 s on 4 vCPUs (AMD EPYC).", "Together these used 3.6 vCPU-hours."]}}